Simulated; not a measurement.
{"formula": "ZnBeGe2N4", "space_group": "I-4", "property": "second-order optical susceptibility", "method": {"name": "r²SCAN perturbation theory to third order, for the electrons at low frequency with the ions held", "program": "The DFT code, with our own scripts for the figures over directions", "known_error": "In our tests on 17 crystals with gaps over 1.5 eV in r²SCAN, a main entry was typically 15% from the one measured with infrared light and at worst 3 times it, in NaNO₂, and small entries were far rougher."}, "notes": ["The response has local fields but no excitons, and keeps r²SCAN's own gap, which is about 2.9 eV on its k-mesh, though a mesh can miss the band edges.", "d is half of χ⁽²⁾, in Voigt's notation with x, y and z along a, b and c. Symmetry, and Kleinman's at low frequency, gives the entries that aren't listed, and all change sign in the inverted crystal.", "A powder's d is Kurtz and Perry's root mean square over orientations, which ignores phase matching. The largest d is a size, without its sign.", "Miller's ratio is the powder's d over the cube of the mean linear susceptibility.", "The remaining notes are on the crystal's structure and ground state.", "The gap in r²SCAN is typically 20 to 30% too narrow, by our tests."], "values": {"powder_d_pm_per_V": 3.93, "largest_d_with_pump_and_harmonic_polarised_alike_pm_per_V": 5.37, "light_polarised_for_that_d": "at θ = 55° from z and φ = −43° from x", "d_pm_per_V": {"d14": -4.64, "d31": 0.3}, "refractive_indices_for_light_polarised": {"across c": 2.29, "along c": 2.319}, "miller_ratio_pm_per_V": 0.05}, "structure": {"cell": {"a": 4.352, "c": 8.648}, "sites": [["Zn", "2a", 0, 0, 0], ["Be", "2c", 0, 0.5, 0.25], ["Ge", "2b", 0, 0, 0.5], ["Ge", "2d", 0, 0.5, 0.75], ["N", "8g", 0.2286, 0.2429, 0.3658]], "relaxed_in": "r²SCAN", "starting_structure": "a calculated one from the Open Quantum Materials Database"}, "ground_state": {"method": "r²SCAN", "program": "dft", "energy_above_hull_meV_per_atom": 38, "magnetic_order": "none"}, "run_times": {"this_property": ["r²SCAN DFPT Raman tensors and χ⁽²⁾ with their ground state (8 atoms, 6×6×6 k-mesh, further k-points of its own for the field's response): 56 s on 16 vCPUs (AMD EPYC)."]}}